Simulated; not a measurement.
{"material": "amorphous Al₀.₈Er₀.₂O₁.₀₉N₀.₂₇ on Si₃Ge", "family": "amorphous insulators on silicon, germanium and other cubic channels", "design": {"channel": "Si3Ge", "host": "Al", "guest": "Er", "share": 0.2, "nitrogen": 0.2}, "what": "one cell of amorphous Al₀.₈Er₀.₂O₁.₀₉N₀.₂₇", "formula": "Al40Er10N14O54", "method": "Quenched from the melt with the learned potential PET-MAD, which also gave the vibrations, and relaxed with its cell in r²SCAN (our DFT code). The gap with vibrations is from one snapshot, so its difference from the gap at rest is noisy. A gap is at Γ. It passes over one filled level for every 20 anions, and up to as many empty ones that are spread over fewer than ten atoms. Our DFT code is version 0.2.0, and VASP is version 6.6.1, in our patched build r10. PET-MAD gives forces in two ways, as the gradient of its energy and by a quicker direct prediction, which needn't agree with it. This cell was quenched with the gradient, and the glasses in the method's own check against measurements with the direct forces. The optical permittivity is from r²SCAN in VASP.", "check_against_measurements": {"summary": "This method failed its check, against internal photoemission from one group on 12 channels and photoemission from seven groups on silicon. Between channels, a change in the insulator's conduction edge over the channel's valence edge was 0.68 eV off (root mean square), where 0.5 was allowed and predicting no change gives 0.70. A change of insulator was 0.69 eV off for electrons, against 0.64, and 0.87 for holes, against 0.92. Without silica, both were about twice as far off as predicting no change. Against internal photoemission, the conduction edges of insulators other than silica lay 0.5 eV too low on silicon, on average, and 0.5 eV too high on germanium. Barriers for holes were 0.7 eV too high on average, and Al₂O₃'s and HfO₂'s on silicon 0.9 to 2.3 eV too high. Nine of the alloy channels weren't compared, SiGe among them. The channel's gap, which the barrier for electrons subtracts, is unchecked, as are the density, the permittivity and the bonds.", "properties": {}}, "known_limit": "Where our DFT code holds a lanthanide's 4f shell in the core, it uses pslibrary's PAW files with an added f projector. That projector was set by agreement with VASP, so a repeat in VASP isn't wholly independent.", "caveats": ["The learned potential treated Er as Y. DFT has Er with its 4f shell in the core, so the edges leave out any 4f levels.", "By our own rule, a cell is partly crystallised if its cations' strongest Bragg peak is over half a perfect crystal's. Glassy ones have 0.15 to 0.4 of it, and some lie between.", "The hybrid's gaps of these glasses can miss those of real films by about 2 eV either way. Silica's is 9.9 eV against a measured 8.9 (Afanas'ev and Stesmans, 2000)."], "quench_ps": 13.8, "partly_crystallised": false, "density_g_cm3": 4.452, "optical_permittivity_zz": 3.318, "gap_ev": {"r2scan": 3.575, "hse06": 4.436, "dielectric_dependent_pbe0": 5.607, "dielectric_dependent_pbe0_with_vibrations": 5.232}, "cations": {"Al": {"anions_around": 4.2, "median_bond_angstrom": 1.809}, "Er": {"anions_around": 6.6, "median_bond_angstrom": 2.34}}, "largest_force_left_ev_angstrom": 0.049, "structure_from_learned_potential": {"lattice_angstrom": [[11.301, 0.0, 0.0], [0.0, 11.301, 0.0], [0.0, 0.0, 11.301]], "sites_fractional": [["O", 0.6484, 0.0638, 0.674], ["O", 0.5542, 0.3017, 0.2626], ["Er", 0.9162, 0.657, 0.5384], ["O", 0.3467, 0.3051, 0.4351], ["Al", 0.9392, 0.2339, 0.386], ["Al", 0.3782, 0.1556, 0.4625], ["Al", 0.8318, 0.7567, 0.8374], ["Al", 0.0012, 0.8936, 0.6793], ["O", 0.7585, 0.5555, 0.6157], ["Er", 0.1768, 0.4564, 0.4828], ["O", 0.1431, 0.0959, 0.2014], ["Al", 0.4058, 0.1316, 0.9166], ["Er", 0.5205, 0.8865, 0.7738], ["N", 0.3789, 0.1919, 0.7644], ["Al", 0.2572, 0.8142, 0.7644], ["Al", 0.4046, 0.3498, 0.2949], ["Al", 0.1172, 0.4245, 0.9926], ["O", 0.2686, 0.0942, 0.5547], ["O", 0.1294, 0.7605, 0.2308], ["Al", 0.7647, 0.0764, 0.0295], ["O", 0.9156, 0.099, 0.0647], ["Al", 0.2765, 0.5148, 0.2085], ["O", 0.0797, 0.282, 0.332], ["Al", 0.8803, 0.5486, 0.973], ["O", 0.9069, 0.8915, 0.2262], ["O", 0.3387, 0.6676, 0.1545], ["Al", 0.0491, 0.8337, 0.9532], ["Er", 0.5438, 0.282, 0.656], ["O", 0.4204, 0.4222, 0.7625], ["O", 0.9444, 0.087, 0.3183], ["O", 0.1872, 0.3533, 0.6482], ["O", 0.0041, 0.4871, 0.5752], ["O", 0.9282, 0.2549, 0.7659], ["Al", 0.6615, 0.3678, 0.363], ["O", 0.7844, 0.6024, 0.8561], ["O", 0.9159, 0.7627, 0.7048], ["N", 0.3863, 0.7433, 0.6928], ["O", 0.6882, 0.3611, 0.7611], ["O", 0.0208, 0.5157, 0.9091], ["Al", 0.5612, 0.2012, 0.1375], ["Al", 0.5366, 0.9285, 0.0528], ["Al", 0.2724, 0.6678, 0.0055], ["Er", 0.1385, 0.0724, 0.4111], ["Al", 0.654, 0.9615, 0.2467], ["N", 0.3394, 0.902, 0.1507], ["O", 0.5234, 0.658, 0.4802], ["O", 0.5433, 0.8834, 0.549], ["O", 0.9236, 0.6259, 0.3382], ["Al", 0.4071, 0.581, 0.7248], ["N", 0.545, 0.8401, 0.2924], ["Al", 0.666, 0.5741, 0.49], ["Al", 0.1562, 0.2657, 0.1919], ["Al", 0.5233, 0.6402, 0.9302], ["N", 0.7251, 0.9669, 0.4058], ["O", 0.5082, 0.0149, 0.9243], ["O", 0.5266, 0.147, 0.502], ["O", 0.3696, 0.6062, 0.8968], ["O", 0.2129, 0.5306, 0.0543], ["Al", 0.4158, 0.7735, 0.5301], ["Al", 0.0723, 0.6481, 0.3144], ["O", 0.1924, 0.767, 0.9122], ["Al", 0.986, 0.1486, 0.6662], ["O", 0.1489, 0.517, 0.2932], ["Al", 0.7663, 0.0151, 0.761], ["O", 0.2632, 0.1003, 0.9827], ["O", 0.3422, 0.5344, 0.578], ["N", 0.5845, 0.4198, 0.5022], ["O", 0.3357, 0.0735, 0.3418], ["O", 0.8961, 0.0214, 0.6759], ["Al", 0.4253, 0.9661, 0.2713], ["O", 0.8083, 0.3056, 0.3409], ["N", 0.2999, 0.3449, 0.1719], ["N", 0.302, 0.8179, 0.4185], ["Al", 0.6353, 0.819, 0.4276], ["Al", 0.4486, 0.5113, 0.4682], ["O", 0.6907, 0.5218, 0.3228], ["O", 0.3225, 0.9549, 0.7754], ["Al", 0.8105, 0.5915, 0.2444], ["O", 0.0253, 0.9327, 0.8365], ["O", 0.7668, 0.1243, 0.8765], ["N", 0.4076, 0.5115, 0.314], ["O", 0.121, 0.123, 0.7401], ["Er", 0.0719, 0.1245, 0.9328], ["Al", 0.9934, 0.0174, 0.1741], ["Al", 0.2328, 0.004, 0.1018], ["Al", 0.6981, 0.5212, 0.752], ["Al", 0.2791, 0.7874, 0.2517], ["Al", 0.7927, 0.2804, 0.8446], ["Al", 0.1556, 0.8075, 0.4965], ["O", 0.089, 0.9465, 0.0581], ["O", 0.9942, 0.1913, 0.5225], ["N", 0.5326, 0.0522, 0.184], ["Er", 0.0348, 0.4174, 0.7399], ["Al", 0.2946, 0.3293, 0.7536], ["O", 0.7412, 0.7126, 0.4563], ["N", 0.7096, 0.936, 0.0879], ["Al", 0.8195, 0.8152, 0.1093], ["N", 0.0175, 0.9067, 0.4836], ["N", 0.0586, 0.2958, 0.0654], ["O", 0.7105, 0.2062, 0.0957], ["O", 0.5653, 0.5997, 0.7822], ["O", 0.1474, 0.828, 0.6559], ["Al", 0.89, 0.9459, 0.3817], ["Er", 0.871, 0.3158, 0.1269], ["O", 0.2125, 0.3663, 0.8811], ["O", 0.4797, 0.2411, 0.0068], ["O", 0.1088, 0.6621, 0.4696], ["Al", 0.6207, 0.0259, 0.5251], ["O", 0.7322, 0.7034, 0.1749], ["O", 0.8724, 0.5124, 0.1269], ["Al", 0.2706, 0.0845, 0.7078], ["Er", 0.3927, 0.4103, 0.9904], ["Er", 0.5378, 0.6436, 0.2179], ["O", 0.726, 0.872, 0.8077], ["O", 0.5271, 0.7893, 0.9657], ["O", 0.5362, 0.539, 0.0458], ["O", 0.8301, 0.3842, 0.9496], ["N", 0.9099, 0.7521, 0.9842]]}, "structure_after_r2scan": {"lattice_angstrom": [[11.314, 0.06, 0.128], [0.06, 11.314, 0.006], [0.128, 0.006, 11.11]], "sites_fractional": [["O", 0.6459, 0.0687, 0.674], ["O", 0.5536, 0.3037, 0.2618], ["Er", 0.9144, 0.6505, 0.5402], ["O", 0.3413, 0.3067, 0.4358], ["Al", 0.9378, 0.2354, 0.3857], ["Al", 0.3727, 0.1573, 0.4631], ["Al", 0.8298, 0.756, 0.8357], ["Al", 0.001, 0.8933, 0.6754], ["O", 0.7616, 0.5472, 0.6135], ["Er", 0.1809, 0.4645, 0.489], ["O", 0.1426, 0.0931, 0.2008], ["Al", 0.4069, 0.1331, 0.9152], ["Er", 0.5179, 0.8845, 0.7762], ["N", 0.3795, 0.1927, 0.7616], ["Al", 0.2576, 0.8168, 0.7627], ["Al", 0.4031, 0.3508, 0.2945], ["Al", 0.1201, 0.4272, 0.9928], ["O", 0.261, 0.0948, 0.5549], ["O", 0.1345, 0.7582, 0.2277], ["Al", 0.7663, 0.0754, 0.0311], ["O", 0.9168, 0.0985, 0.0641], ["Al", 0.277, 0.5159, 0.2096], ["O", 0.078, 0.2783, 0.3281], ["Al", 0.8814, 0.5467, 0.9712], ["O", 0.9071, 0.8905, 0.2266], ["O", 0.3441, 0.6666, 0.153], ["Al", 0.0485, 0.8326, 0.9513], ["Er", 0.5448, 0.2801, 0.6566], ["O", 0.4274, 0.4216, 0.7579], ["O", 0.9415, 0.0879, 0.3185], ["O", 0.1903, 0.3543, 0.6493], ["O", 0.0078, 0.4881, 0.5801], ["O", 0.9195, 0.2582, 0.7584], ["Al", 0.6597, 0.3678, 0.3624], ["O", 0.7846, 0.6011, 0.8556], ["O", 0.9156, 0.7628, 0.7001], ["N", 0.3886, 0.7443, 0.6952], ["O", 0.6826, 0.3588, 0.7644], ["O", 0.0225, 0.5134, 0.9054], ["Al", 0.5622, 0.2013, 0.1369], ["Al", 0.5301, 0.9274, 0.0557], ["Al", 0.2719, 0.6676, 0.0062], ["Er", 0.1348, 0.0796, 0.4109], ["Al", 0.6526, 0.9618, 0.2471], ["N", 0.3462, 0.9014, 0.1472], ["O", 0.5237, 0.6567, 0.4806], ["O", 0.5418, 0.8841, 0.5518], ["O", 0.9241, 0.6267, 0.3381], ["Al", 0.4097, 0.5823, 0.7263], ["N", 0.5457, 0.8394, 0.293], ["Al", 0.666, 0.5725, 0.4915], ["Al", 0.1581, 0.2649, 0.1877], ["Al", 0.5241, 0.6396, 0.9312], ["N", 0.7235, 0.9665, 0.4066], ["O", 0.5051, 0.0128, 0.9237], ["O", 0.5207, 0.1464, 0.5017], ["O", 0.3718, 0.6032, 0.8981], ["O", 0.2075, 0.5358, 0.0591], ["Al", 0.4157, 0.7743, 0.5304], ["Al", 0.0729, 0.6483, 0.3142], ["O", 0.1934, 0.7662, 0.9116], ["Al", 0.9832, 0.1471, 0.6682], ["O", 0.1493, 0.5157, 0.2985], ["Al", 0.7619, 0.0146, 0.7599], ["O", 0.2638, 0.1011, 0.9824], ["O", 0.3393, 0.5389, 0.5805], ["N", 0.5823, 0.4192, 0.5047], ["O", 0.3308, 0.0751, 0.3409], ["O", 0.8944, 0.0205, 0.6751], ["Al", 0.4238, 0.9655, 0.275], ["O", 0.8073, 0.3064, 0.3392], ["N", 0.3011, 0.3474, 0.1688], ["N", 0.3042, 0.817, 0.4162], ["Al", 0.6366, 0.8182, 0.4285], ["Al", 0.4486, 0.5115, 0.4696], ["O", 0.6905, 0.5218, 0.324], ["O", 0.3218, 0.9568, 0.7739], ["Al", 0.8118, 0.5905, 0.245], ["O", 0.0256, 0.933, 0.8347], ["O", 0.7652, 0.123, 0.8766], ["N", 0.4076, 0.512, 0.314], ["O", 0.1178, 0.1303, 0.7461], ["Er", 0.0749, 0.1194, 0.9371], ["Al", 0.9936, 0.0161, 0.1749], ["Al", 0.2348, 0.001, 0.1008], ["Al", 0.6987, 0.5173, 0.7533], ["Al", 0.2831, 0.7864, 0.2495], ["Al", 0.7882, 0.279, 0.8457], ["Al", 0.1559, 0.8103, 0.4937], ["O", 0.0913, 0.9448, 0.0567], ["O", 0.9945, 0.1917, 0.5225], ["N", 0.5318, 0.0537, 0.1868], ["Er", 0.0355, 0.4086, 0.7413], ["Al", 0.2996, 0.3332, 0.7523], ["O", 0.7412, 0.7118, 0.462], ["N", 0.7093, 0.935, 0.0867], ["Al", 0.8191, 0.8146, 0.1096], ["N", 0.0208, 0.9131, 0.4823], ["N", 0.0607, 0.2945, 0.0604], ["O", 0.7129, 0.207, 0.0972], ["O", 0.5674, 0.6002, 0.7805], ["O", 0.1491, 0.8294, 0.6546], ["Al", 0.8896, 0.9475, 0.3838], ["Er", 0.8733, 0.314, 0.1242], ["O", 0.2253, 0.3742, 0.8855], ["O", 0.4823, 0.2415, 0.004], ["O", 0.1059, 0.6661, 0.4708], ["Al", 0.6164, 0.0265, 0.5256], ["O", 0.7325, 0.7016, 0.1752], ["O", 0.875, 0.5083, 0.1273], ["Al", 0.2681, 0.0875, 0.7097], ["Er", 0.3966, 0.4101, 0.9896], ["Er", 0.539, 0.6425, 0.2194], ["O", 0.7225, 0.8705, 0.8041], ["O", 0.5264, 0.789, 0.9641], ["O", 0.5378, 0.5379, 0.0481], ["O", 0.8302, 0.383, 0.9494], ["N", 0.9102, 0.7501, 0.9823]]}, "run_times": ["r²SCAN and HSE06 on the channel's crystal in our DFT code (8 atoms): 120 s on 16 vCPUs (Intel Xeon).", "melt and quench of the insulator on the channel with PET-MAD, 10 runs (242 atoms): 845 to 1,918 s each on 16 vCPUs (AMD EPYC, Intel Xeon).", "r²SCAN relaxation of the stack in our DFT code, 10 runs (242 atoms): 141 to 527 s each on 16 vCPUs (AMD EPYC, Intel Xeon).", "melt, quench and vibrations of the glass with PET-MAD, on its energy's gradient, 6 runs (118 atoms): 3,254 to 4,582 s each on 4 vCPUs (AMD EPYC).", "r²SCAN relaxation of the glass in our DFT code, 6 runs (118 atoms): 113 to 435 s each on 16 vCPUs (AMD EPYC, Intel Xeon).", "levels of the glass in our DFT code, once with HSE06 and twice with dielectric-dependent PBE0, 6 runs (118 atoms): 158 to 586 s each on 16 vCPUs (AMD EPYC, Intel Xeon)."]}